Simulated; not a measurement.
{"material": "amorphous Ge₁₀Te₉₀", "nominal_atomic_percent": {"Ge": 10.0, "Te": 90.0}, "how_its_cells_were_made": "A learned potential (a NEP) cooled 6 melts of about 100 atoms (starting temperature 1200 K) at 0.7 K/ps, under 0.3 GPa, and another, PET-MAD, annealed them. VASP, in r²SCAN+rVV10 without spin, then relaxed each glass's atoms and volume at 0 K. The melts were cooled under a load, which was chosen to bring six trial glasses near their measured densities. So fast a quench leaves more disorder than a real glass has, and the composition may really crystallise or unmix.", "cells": 6, "density": {"method": "The volume that VASP's r²SCAN+rVV10 gave after the learned potential's quench.", "known_error": "It was about 4% under the measured density in 32 chalcogenide glasses and films.", "g_per_cm3": 5.58}, "thermal_conductivity": {"method": "Calculated by the harmonic theory of Allen and Feldman, in r²SCAN+rVV10 without spin, by our plane-wave PAW DFT code. That relaxed each cell's atoms again at its volume, to 0.003 eV/Å, and found its force constants by perturbation theory, at 300 eV and Γ. They were interpolated to 4×4×4 wavevectors, with the long-ranged forces of the Born charges. Those forces are left out in cells 1, 2, 4, 5 and 6, and the levels there are smeared by 0.05 eV. A mode's diffusivity sums its couplings to the others by the heat flux, and we gave that sum's delta function a Gaussian's standard deviation of 0.25 to 0.26 meV, which is four spacings of the lower half of the modes. The modes have Bose–Einstein statistics, and the structure is frozen at every temperature. Anharmonicity, the long free paths of sound waves, any electrons' heat and a film's interfaces are left out.", "known_error": "It usually reads low, and it failed its check on changes. For about 35 chalcogenide glasses and films at room temperature, it gave a median of about 0.75 of the measured value, and 0.6 to 1.15 for eight in ten. Most bulk selenides read about 0.7, as did Ge₂Sb₂Te₅, the best-measured film, while one laboratory's films and two Te-rich glasses mostly read high. It followed the changes among bulk Ge–Ga–Se glasses, but among like tellurides it did worse than assuming none. Other temperatures are unchecked, and many such glasses soften or crystallise below 600 K.", "numerical_tests": "In tests on about ten chalcogenide cells, another k-point moved the value at 300 K by up to 4%, and the recommended 500 eV by about 1% at most. Leaving out the Born charges' forces lowered it by 2 to 6%. VASP's force constants, with our own sum, gave 7% more in one cell. Twice the atoms moved GeSe₂'s by −1 ± 3%.", "cautions": ["Some of these results are doubtful; see the notes after them."], "at_300_k_w_per_m_k": 0.132, "its_standard_error_over_the_cells": 0.002, "by_cell_at_300_k_w_per_m_k": {"1": 0.126, "2": 0.133, "3": 0.139, "4": 0.13, "5": 0.131, "6": 0.129}, "thermal_diffusivity_at_300_k_mm2_per_s": 0.118, "by_temperature_w_per_m_k": {"100 K": 0.125, "150 K": 0.129, "200 K": 0.13, "250 K": 0.131, "300 K": 0.132, "400 K": 0.132, "500 K": 0.132, "600 K": 0.132}, "notes_on_the_results": {"cautions": ["In cell 3, some interpolated modes away from Γ are imaginary, and are left out.", "Cell 1: Its response to a field was very uneven, or off by over 10% by the program's estimate, so it was run again without the field.", "Cell 4: Its response to a field was very uneven, or off by over 10% by the program's estimate, so it was run again without the field.", "Cell 5: Its response to a field was very uneven, or off by over 10% by the program's estimate, so it was run again without the field."]}}, "minimum_thermal_conductivity": {"method": "Cahill and Pohl's formula, for comparison, with the speeds of sound from Voigt's averages of VASP's r²SCAN+rVV10 elastic constants. For those a learned potential proposed how the ions follow a strain.", "known_error": "It reads high. For about 35 chalcogenides, the value at 300 K was a median 1.3 times the measured one, and 1.1 to 2.1 for eight in ten. Such cells' Young's moduli average about 14% under the measured ones, so the speeds are probably a little low.", "longitudinal_and_transverse_speeds_km_per_s": [2.1, 1.12], "at_300_k_w_per_m_k": 0.22, "at_high_temperature_w_per_m_k": 0.22}, "thermodynamics": {"method": "Our harmonic sums over the same r²SCAN+rVV10 modes of our DFT code, at constant volume.", "known_error": "They weren't checked against measurements. They leave out anharmonicity, expansion, the glass transition and the configurational entropy.", "heat_capacity_j_per_g_k": {"100 K": 0.171, "150 K": 0.188, "200 K": 0.194, "250 K": 0.198, "300 K": 0.2, "400 K": 0.202, "500 K": 0.203, "600 K": 0.203}, "vibrational_entropy_at_300_k_j_per_k_and_mole_of_atoms": 50.8, "zero_point_energy_mev_per_atom": 17.3}, "vibrations": {"method": "Our sums over the same harmonic r²SCAN+rVV10 modes and Allen–Feldman diffusivities of our DFT code, with the cells pooled. A participation ratio is 1 where all atoms share a mode's energy equally.", "known_error": "They weren't checked against measurements. In four cells of various glasses, VASP's wavenumbers agreed within about 5 cm⁻¹ (root mean square). So small a cell describes the lowest band poorly, and overstates a localised mode's participation ratio.", "columns": ["per cent of the modes", "their mean diffusivity in mm²/s", "per cent of the conductivity at 300 K", "their mean participation ratio at Γ", "per cent of the infrared intensity at Γ, by the Born charges of cell 3"], "by_wavenumber_per_cm": {"0 to 20": [4.4, 0.41, 15.6, 0.42, 1.7], "20 to 40": [14.1, 0.243, 29.7, 0.48, 5.6], "40 to 60": [17.3, 0.172, 25.5, 0.49, 12.4], "60 to 80": [16.7, 0.115, 16.5, 0.42, 15.5], "80 to 100": [10.3, 0.067, 5.9, 0.28, 16.3], "100 to 120": [5.5, 0.036, 1.7, 0.15, 13.2], "120 to 140": [8.2, 0.032, 2.2, 0.16, 14.5], "140 to 160": [8.7, 0.028, 2.0, 0.16, 8.0], "160 to 180": [6.3, 0.011, 0.6, 0.09, 5.0], "180 to 200": [2.3, 0.003, 0.1, 0.04, 1.9], "200 to 220": [3.2, 0.005, 0.1, 0.04, 3.9], "220 to 240": [2.7, 0.004, 0.1, 0.04, 1.8], "240 to 260": [0.3, 0.001, 0.0, 0.03, 0.0], "260 to 280": [0.1, 0.0, 0.0, 0.02, 0.3]}}, "run_times": ["r²SCAN+rVV10 relaxation, perturbation theory with a field and Allen–Feldman sums in our DFT code, 4 runs (100 atoms): 3,544 to 4,335 s each on 16 vCPUs (AMD EPYC).", "r²SCAN+rVV10 relaxation, perturbation theory and Allen–Feldman sums in our DFT code, 5 runs (100 atoms): 3,273 to 3,797 s each on 16 vCPUs (AMD EPYC)."]}